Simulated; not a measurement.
{"formula": "NbMo3Mn8", "space_group": "P3m1", "property": "plasma frequency and Fermi velocity", "method": {"name": "r²SCAN", "program": "The DFT code and BoltzTraP2 26.3.1", "known_error": "In our tests on 28 metals, its plasma frequencies missed the measured ones by 13% in the median and were mostly too high, most of all in the magnets Fe and FeSn, at 1.7 and 2.6 times the measured."}, "notes": ["BoltzTraP2 interpolated the bands from 1264 irreducible k-points. The sums over the Fermi surface are at 300 K, without spin–orbit coupling, averaged over magnetic domains. The plasma frequency is Drude's, unscreened. All electrons are taken to have one mean free path λ, which isn't calculated. Correlations that make electrons heavier are left out.", "These are the figures of the magnetic order that is given, and can change much with that order.", "The remaining notes are on the crystal's structure and ground state.", "r²SCAN can give a metal moments that are too large, or that the real one lacks, and can choose the wrong order."], "caution": "The crystal's structure or ground state is in some doubt; see the notes after the results.", "structure": {"cell": {"a": 4.95, "c": 7.865}, "sites": [["Nb", "1a", 0, 0, 0], ["Mo", "1a", 0, 0, 0.359], ["Mo", "1b", "1/3", "2/3", 0.5004], ["Mo", "1b", "1/3", "2/3", 0.8508], ["Mn", "1c", "2/3", "1/3", 0.4279], ["Mn", "1c", "2/3", "1/3", 0.9275], ["Mn", "3d", 0.4936, 0.5064, 0.1804], ["Mn", "3d", 0.8396, 0.1604, 0.6757]], "relaxed_in": "r²SCAN", "starting_structure": "a calculated one from the Alexandria database"}, "values": {"plasma_frequency_eV": 1.38, "rms_fermi_velocity_1e5_m_per_s": 1.42, "resistivity_times_mean_free_path_1e-16_ohm_m2": 39.6, "lowest_plasma_frequency_eV": 1.17, "highest_plasma_frequency_eV": 1.74, "resistivity_times_mean_free_path_along_best_axis_1e-16_ohm_m2": 26.0, "resistivity_times_mean_free_path_along_worst_axis_1e-16_ohm_m2": 53.8}, "ground_state": {"method": "r²SCAN", "program": "dft", "energy_above_hull_meV_per_atom": 86, "magnetic_order": "antiferromagnetic"}, "notes_on_the_results": {"notes": ["The plasma frequency is 1.17 eV in the ab plane and 1.74 along c, with a root mean square of 1.38. On their own k-mesh, these sums have 0.51 states per eV and atom at the Fermi level.", "The resistivity times λ is 53.8 × 10⁻¹⁶ Ω m² in the ab plane and 26.0 along c, with a harmonic mean of 39.6.", "The remaining notes are on the crystal's structure and ground state.", "A non-collinear magnetic order, of which none was calculated, is likely to be lower.", "In its magnetic order, a distortion strains the crystal by up to 1.0% and shifts atoms by up to 0.07 Å, which is averaged out in the structure that is given."]}, "run_times": {"this_property": ["r²SCAN single point with band energies, 15 runs (24 atoms, 280 k-points, spin-polarised): from 1.8 min (bands at 160 k-points) to 4.1 min (bands at 252 k-points) on 16 vCPUs, summing to 36 min.", "BoltzTraP2, band interpolation and Boltzmann transport, 4 runs (24 atoms, 30 bands): from 7 s (70 irreducible k-points) to 12 s (1,264 irreducible k-points) on 4 vCPUs, summing to 36 s.", "Together these used 9.5 vCPU-hours."]}}